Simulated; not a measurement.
{"formula": "Mg6AgIn2", "space_group": "P-62m", "property": "Bader charges", "method": {"name": "r²SCAN, with Bader's analysis of the density", "program": "our DFT code", "known_error": "In our tests on over 100 crystals, our DFT code's and VASP's mean charges of an element differed by 0.01 e in the median, and by about 0.3 e at most, in perchlorates, where our DFT code's match a calculation with all the electrons."}, "notes": ["A Bader charge is not an oxidation state: in a salt it's usually smaller, and in an alloy it also counts how the atoms share the space.", "Our own script averages the atoms' charges, and gives any maximum of the density on a bond between two like atoms of a non-metal or metalloid to those atoms.", "Electrons between the atoms, as in an electride, count as an atom's unless the density has a maximum there."], "values": {"mean_charges_e": {"Mg": 1.41, "Ag": -3.34, "In": -2.55}, "mean_basin_volumes_Å3": {"Mg": 8.4, "Ag": 47.6, "In": 48.2}}, "structure": {"cell": {"a": 8.14, "c": 3.386}, "sites": [["Mg", "3f", 0.3684, 0, 0], ["Mg", "3g", 0.7278, 0, 0.5], ["Ag", "1a", 0, 0, 0], ["In", "2d", "1/3", "2/3", 0.5]], "relaxed_in": "r²SCAN", "starting_structure": "a calculated one from the Alexandria database"}, "ground_state": {"method": "r²SCAN", "program": "our DFT code", "energy_above_hull_meV_per_atom": 0, "magnetic_order": "none"}, "run_times": {"this_property": ["Our DFT code, r²SCAN single point with Bader charges (9 atoms, 540 k-points): 27 s on 4 vCPUs (AMD EPYC)."]}}